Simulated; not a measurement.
{"formula": "HoCuS2", "space_group": "Pnma", "property": "relaxed structure and formation energy", "method": {"name": "r²SCAN", "program": "our DFT code", "known_error": "On compounds of trivalent lanthanides with 4f in the core in our tests, it missed measured volumes by 1.5% and five formation enthalpies by 0.1 eV per atom on average. Its competing phases and elements may have used one too. Put on one zero, their energies agreed within 0.13 meV per atom in nine of ten, but about one magnetic run in fifty ended in another state."}, "notes": ["A learned potential took the relaxation's first steps, and DFT finished it. No distortion of lower symmetry was looked for, except any that an order of spins or orbitals brings, so the crystal may be unstable against one.", "The hull is built from a list of measured and predicted phases of these elements, in the same method. Most of those were relaxed by a learned potential and then loosely by DFT, which in a few left the potential's cell as it was.", "A label such as S1 counts that element's sites, in the structure's order.", "Ho is calculated as trivalent, with its 4f electrons held in the core, so their moment and levels are left out. Its PAW file is pslibrary's, regenerated with an added f projector that was set by agreement with VASP.", "Holding 4f in the core leaves false steps in formation energy from one lanthanide to the next. The energy above the hull mostly cancels these steps. A frozen 4f shell overstates the lanthanides' contraction. In our r²SCAN tests against measured cells, insulators' volumes were typically 2% too large with Pr or Nd and 1 to 2% too small with Dy to Tm, against 0.5% too large with Y, La or Lu.", "r²SCAN puts Cu's and Ag's filled d levels too high, so such a compound's gap is typically 0.6 to 1.1 eV too narrow, and can close."], "structure": {"cell": {"a": 13.345, "b": 3.925, "c": 6.225}, "sites": [["Ho", "4c", 0.1342, 0.25, 0.0009], ["Cu", "4c", 0.4562, 0.25, 0.1225], ["S", "4c", 0.2965, 0.25, 0.258], ["S", "4c", 0.4606, 0.25, 0.7452]], "relaxed_in": "r²SCAN", "before_relaxation": {"source": "a measured one from the Crystallography Open Database", "space_group": "Pnma", "cell": {"a": 13.368, "b": 3.966, "c": 6.267}, "sites": [["Ho", "4c", 0.1347, 0.25, 0.007], ["Cu", "4c", 0.4469, 0.25, 0.111], ["S", "4c", 0.2931, 0.25, 0.2687], ["S", "4c", 0.4617, 0.25, 0.74]]}}, "values": {"formation_energy_eV_per_atom": -1.61, "energy_above_hull_meV_per_atom": 0, "band_gap_eV": 1.88, "gap_is_direct": false, "least_direct_gap_eV": 1.96, "density_g_per_cm3": 5.96, "volume_Å3_per_atom": 20.38, "magnetic_order_without_4f_moments": "none", "dimensions_of_bonding": 3, "is_polar": false, "nearest_neighbours_Å": {"Cu–S": 2.29, "Ho–S": 2.64}, "neighbours": {"Ho": "6 S at 2.64 to 2.79 Å and 3 Cu (2 at 3.29 and 1 at 3.34 Å) [HoS₆ octahedron, angles 86 to 96°]", "Cu": "4 S (1 at 2.29, 1 at 2.35 and 2 at 2.40 Å), 2 Cu at 2.75 Å and 3 Ho (2 at 3.29 and 1 at 3.34 Å) [CuS₄ tetrahedron]", "S1": "1 Cu at 2.29 Å and 3 Ho (2 at 2.64 and 1 at 2.69 Å)", "S2": "3 Cu (1 at 2.35 and 2 at 2.40 Å) and 3 Ho (1 at 2.78 and 2 at 2.79 Å)"}, "shortest_distances_of_other_pairs_Å": {"Ho–Ho": 3.92}, "lowest_mixture_of_other_formulas": [{"formula": "HoCu3S3", "space_group": "R-3", "share_of_atoms": 0.583, "formation_energy_eV_per_atom": -1.02, "structure_is_from": "the Materials Project"}, {"formula": "Ho2S3", "space_group": "Ia-3", "share_of_atoms": 0.417, "formation_energy_eV_per_atom": -2.411, "structure_is_by_analogy": true}], "energy_above_that_mixture_meV_per_atom": -11}, "measured": ["Measured at an unlisted temperature: a = 13.368 Å, b = 3.966 Å and c = 6.267 Å (Zeitschrift für Naturforschung B 62, 15, 2007; COD 7221517). The relaxed volume is 1.9% smaller. In the measured cell, the relaxed fractional coordinates put every atom within 0.15 Å of its measured place.", "Measured: volume 20.76 Å³/atom (diffraction)."], "notes_on_the_results": {"notes": ["Through its 6 S, Ho shares edges with 4 Ho and 3 Cu, and corners with 4 Ho (Ho–S–Ho 128°) and 6 Cu. Through its 4 S, Cu shares edges with 3 Ho and 2 Cu, and corners with 6 Ho and 2 Cu (Cu–S–Cu 110°).", "The formation energy is relative to hcp Ho (taken without spin, though weak 5d moments would lower that metal by about 20 meV per atom in r²SCAN with 4f frozen), fcc Cu and orthorhombic S₈.", "Another structure of this formula, one built by analogy with a form of LuCuS₂, in space group P3m1, lies 1 meV per atom above the crystal, which counts as a tie, and its volume is about 2% smaller.", "The relaxed crystal is itself among the listed phases, one from the Materials Project, and the Materials Project or the COD lists a sample in its space group.", "No moments survive from a start with parallel spins.", "The band gap is indirect, from Γ to a point near k = (0, 0, 0.3). The least direct gap lies at Γ. Here k is in the reciprocal axes of the conventional cell."]}, "run_times": {"relaxation_and_ground_state": ["Our DFT code, r²SCAN single point, 2 runs (16 atoms): 14 s (30 k-points, spin-polarised) and 20 s (112 k-points) on 4 vCPUs (AMD EPYC).", "Our DFT code, r²SCAN relaxation (16 atoms, 30 k-points, 5 steps): 21 s on 4 vCPUs (AMD EPYC).", "Our DFT code, r²SCAN single point with band energies (16 atoms, 30 k-points, bands at 57 k-points): 8 s on 16 vCPUs (AMD EPYC).", "Our DFT code, r²SCAN single point with band energies (16 atoms, 30 k-points, bands at 17 k-points): 11 s on 4 vCPUs (AMD EPYC).", "Together these used 6.5 vCPU-minutes."]}}